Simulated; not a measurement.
{"formula": "CuIn0.125Ga0.875Se2", "space_group": "I-42d", "property": "random alloy", "of": {"alloy": "CuIn1-xGaxSe2", "x": 0.875}, "method": {"name": "r²SCAN on a special quasirandom cell of 96 atoms, at 0 K and without the entropy of mixing; the gap is HSE06's without spin–orbit coupling, self-consistent on one k-point, plus what a dense mesh adds in the end members, and with degenerate band edges averaged", "program": "The DFT code, and icet 4.0 for the arrangement", "known_error": "In our tests on 14 alloys of tetrahedral semiconductors, the gap (with spin–orbit coupling, where that was calculated) was on average 0.2 eV narrower than the measured one (mostly at low temperature); and six alloys' interaction parameters lay on average 0.03 eV from those fitted to phase diagrams, usually above."}, "notes": ["The gap with spin–orbit coupling is HSE06's, less the 0.03 eV that the coupling takes from the end members' gaps in r²SCAN, in proportion.", "In our tests two codes' mixing energies differed by up to 1.3 meV per atom, which here would be 0.05 eV in the interaction parameter.", "The cell holds only 3 In atoms, so it is a rough stand-in for a random alloy, above all for the bowing.", "The distances are means over each shared site's 4 nearest atoms.", "Our list of phases has no other structure of this formula, so none was compared."], "structure": {"cell": {"a": 5.631, "c": 11.177}, "sites": [["Cu", "4a", 0, 0, 0], [{"In": 0.125, "Ga": 0.875}, "4b", 0, 0, 0.5], ["Se", "8d", 0.2431, 0.25, 0.125]], "relaxed_in": "r²SCAN", "starting_structure": "one between the relaxed CuInSe2 and CuGaSe2, both begun in the structure of CuInSe2, which is a measured one from the Crystallography Open Database"}, "values": {"band_gap_eV": 1.26, "band_gap_with_spin_orbit_eV": 1.23, "gap_type": "direct", "valence_top_at": "Γ", "conduction_bottom_at": "Γ", "bowing_at_this_x_eV": 0.16, "end_members_gaps_in_this_structure_eV": {"CuInSe2": 0.75, "CuGaSe2": 1.35}, "mixing_energy_meV_per_atom": 2.8, "interaction_parameter_eV_per_shared_site": 0.104, "formation_energy_eV_per_atom": -0.57, "density_g_per_cm3": 5.56, "volume_Å3_per_atom": 22.15, "volume_above_vegards_law_percent": 0.0, "mean_nearest_neighbour_distances_Å": {"In–Se": 2.59, "Ga–Se": 2.44}}, "ground_state": {"method": "r²SCAN", "program": "dft", "energy_above_hull_meV_per_atom": 3}, "notes_on_the_results": {"notes": ["The structure is the supercell's average, in CuInSe2's symmetry, and the atoms lie up to 0.18 Å from its sites. A learned potential took the relaxation's first steps, and DFT finished it.", "The formation energy is relative to fcc Cu, α-Ga, tetragonal In and trigonal Se."]}, "run_times": {"this_property": ["r²SCAN single point, 10 runs (8 atoms): from 11 s (96 k-points) to 2.1 min (200 k-points, spin-polarised, light settings) on 4 vCPUs (Intel Xeon), summing to 4.9 min.", "r²SCAN relaxation, 2 runs (8 atoms, 4 steps): 45 s (200 k-points) and 45 s (5×5×5 k-mesh) on 4 vCPUs (Intel Xeon).", "r²SCAN relaxation (96 atoms, 2×2×2 k-mesh, 3 steps): 8.7 min on 16 vCPUs (AMD EPYC).", "r²SCAN single point with band energies, 6 runs (8 atoms): from 7 s (12 k-points, bands at 1 k-point) to 34 s (245 k-points, bands at 105 k-points) on 4 vCPUs, summing to 1.8 min.", "r²SCAN single point with band energies, 2 runs: 39 s (8 atoms, 245 k-points, bands at 336 k-points) and 1.9 min (96 atoms, 1 k-point, bands at 1 k-point) on 16 vCPUs (Intel Xeon).", "The learned potential PET-MAD, relaxations of the shaken end members, with the choice of their supercell (96 atoms): 31 s on 4 vCPUs (Intel Xeon).", "HSE06 single point with band energies, 4 runs (8 atoms, bands at 1 k-point): from 34 s (12 k-points) to 93 s (5×5×5 k-mesh) on 16 vCPUs, summing to 3.9 min.", "icet and the learned potential PET-MAD, search for a special quasirandom structure, and its relaxation to start DFT from (96 atoms): 32 s on 4 vCPUs (Intel Xeon).", "r²SCAN+SOC single point with band energies, 2 runs (8 atoms, 12 k-points, bands at 1 k-point): 42 to 52 s each on 4 vCPUs (Intel Xeon).", "HSE06 single point with unfolded bands (96 atoms, 1 k-point, bands at 1 k-point): 23 min on 32 vCPUs (Intel Xeon).", "Together these used 17 vCPU-hours.", "Its runs, timed or not, include those on its pure end members."]}}